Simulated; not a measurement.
{"formula": "Ru2Rh4Pt3", "space_group": "C2/m", "property": "band gap", "method": {"name": "HSE06, without phonons or spin–orbit coupling", "program": "dft", "known_error": "In our tests HSE06 closed several narrow gaps, of up to 0.3 eV, and an optical one of 0.75 eV. A zero can also be false where the real crystal has a lower symmetry."}, "structure": {"cell": {"a": 11.558, "b": 3.823, "c": 6.096, "beta": 108.51}, "sites": [["Ru", "4i", 0.3264, 0, 0.0005], ["Rh", "4i", 0.2199, 0, 0.3252], ["Rh", "4i", 0.4434, 0, 0.6747], ["Pt", "2a", 0, 0, 0], ["Pt", "4i", 0.1133, 0, 0.6675]], "relaxed_in": "r²SCAN", "starting_structure": "a calculated one from the Alexandria database"}, "values": {"band_gap_eV": 0.0, "band_gap_with_spin_orbit_eV": null}, "ground_state": {"method": "r²SCAN", "program": "dft", "energy_above_hull_meV_per_atom": 14, "band_gap_eV": 0.0, "band_gap_with_spin_orbit_eV": 0.0, "magnetic_order": "none"}, "notes_on_the_results": {"notes": ["HSE06 with spin–orbit coupling wasn't run, since so plain a metal would have no gap with it either."]}, "run_times": {"this_property": ["HSE06 single point with band energies (9 atoms, 135 k-points, bands at 14 k-points): 41 s on 16 vCPUs (AMD EPYC)."]}}